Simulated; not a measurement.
{"formula": "TaPd6Ag3", "space_group": "P2_1/m", "property": "orbital make-up of the electronic states", "method": {"name": "r²SCAN, with Löwdin's projections of the states", "program": "our DFT code", "known_error": "In our tests on 61 crystals, our DFT code and VASP agreed within 0.05 eV on a centre and 1 point on a share nine times in ten, but another choice of orbitals often changes a share by 10 to 60% of itself, and typically moves a centre by 0.1 eV, or by 0.3 for an early metal's d and 0.7 for a metal's p."}, "notes": ["Our DFT code projects the states on free atoms' orbitals, made orthogonal by Löwdin's method, and our own script averages over energy, so counts and shares are approximate.", "A shell's centre is the mean energy of the middle 80% of its filled states, over all its element's atoms, and its marks are the means around their 10% and 90% points. Its count includes its share of the bonds, so a formally empty shell has one too.", "Energies are from the Fermi level, and states are counted down to −12 eV, or −17 for Ta 5d. A shell may have gaps between its marks, so its centre is a mean and needn't be a level. Weight in a distant band can pull a mark far out, and the centre too.", "Densities of states are of both spins, and are converged to about 5%, except beside narrow peaks and in dips. Those at the Fermi level are averaged over about 0.1 eV, so beside a steep edge they take in its tail.", "The rest of the states lies in shells that aren't named, such as most elements' outer s, or in no orbital, as between the atoms. Most metals' empty p shells aren't projected on, so their neighbours' counts and shares take in part of that weight.", "These states are calculated without spin–orbit coupling, which would split Ta 5d."], "structure": {"cell": {"a": 8.753, "b": 4.031, "c": 9.008, "beta": 92.31}, "sites": [["Ta", "2e", 0.0634, 0.25, 0.3732], ["Pd", "2e", 0.1328, 0.25, 0.6851], ["Pd", "2e", 0.3464, 0.25, 0.302], ["Pd", "2e", 0.5511, 0.25, 0.8997], ["Pd", "2e", 0.7713, 0.25, 0.5018], ["Pd", "2e", 0.8479, 0.25, 0.7978], ["Pd", "2e", 0.9518, 0.25, 0.1029], ["Ag", "2e", 0.2503, 0.25, 0.9965], ["Ag", "2e", 0.4494, 0.25, 0.5996], ["Ag", "2e", 0.6519, 0.25, 0.2024]], "relaxed_in": "r²SCAN", "starting_structure": "a calculated one from the Alexandria database"}, "values": {"filled_shells": {"Ta 5d": {"electrons_per_atom": 3.6, "centre_eV": -3.62, "lower_mark_eV": -5.5, "upper_mark_eV": -0.7}, "Pd 4d": {"electrons_per_atom": 9.3, "centre_eV": -2.93, "lower_mark_eV": -5.1, "upper_mark_eV": -1.1}, "Ag 4d": {"electrons_per_atom": 9.8, "centre_eV": -4.4, "lower_mark_eV": -5.6, "upper_mark_eV": -2.4}}, "states_at_the_fermi_level_per_eV_per_atom": 0.39, "mean_states_per_eV_per_atom_in_ranges_from_the_fermi_level": {"−1.5 to 0 eV": 0.85, "−0.3 to 0 eV": 0.37, "0 to 0.3 eV": 0.42, "0 to 1.5 eV": 0.44}, "shares_at_the_fermi_level_percent": {"Pd 4d": 39, "Ta 5d": 22, "Ag 4d": 5, "the rest": 35}, "states_at_the_fermi_level_per_eV_per_atom_of_its_element": {"Ta 5d": 0.85, "Pd 4d": 0.25, "Ag 4d": 0.064}}, "ground_state": {"method": "r²SCAN", "program": "our DFT code", "energy_above_hull_meV_per_atom": 40, "magnetic_order": "none"}, "notes_on_the_results": {"notes": ["Within 1.5 eV of the Fermi level the density of states, per eV and atom and averaged over about 0.1 eV, is highest (1.51) at the lower end of that range. Within 1.5 eV of the Fermi level it is lowest (0.34) at −0.10 eV."]}, "run_times": {"this_property": ["Our DFT code, r²SCAN single point with density of states (20 atoms, 144 k-points, 1,024-point k-mesh for the density of states): 3.2 min on 16 vCPUs (Intel Xeon)."]}}